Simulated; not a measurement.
{"material": "amorphous SiO₂/largely crystalline HfO₂ with an oxide layer of 75% Ge and 25% B", "family": "dipole layers between amorphous silica and largely crystalline hafnia", "design": {"dopant": "Ge", "codopant": "B", "share": 25}, "added_cations_1e14_per_cm2": {"B": 1.81, "Ge": 5.44}, "method": "Learned potentials made this structure. NEP89 quenched the two films, and PET-MAD relaxed them, and then, with every mass set to 25 u, melted the middle of the stack at 5000 K, held it at 3200 K for 4.5 ps, cooled it to 1400 K in 9 ps and then to 100 K, and relaxed it. r²SCAN at 500 eV (PAW, Γ point, dipole correction) then relaxed it for up to 12 steps, towards 0.12 eV/Å. Atoms tagged 0 stayed where the potentials put them, and those tagged 2 moved as one body. The undoped stacks' and crystalline oxides' values were calculated beforehand in the DFT code, with the same PAW files. A threshold shift is the vacuum step of a blank, which is the same stack with a layer of HfO₂, less this stack's.", "check_against_measurements": "This method missed its check: for six elements, differences between mean shifts were 0.32 V off, where 0.25 was allowed and predicting no change gives 0.44. That supports a large change's direction, and not its size. The other quantities are unchecked. No measured shift was compared for B. No measured shift was compared for Ge.", "limits": "There is no silicon channel, gate metal or fixed charge, and the layer was put at the interface by hand. The potentials have no explicit long-range electrostatics. PET-MAD's energies favour large dipoles more than r²SCAN's do, so it probably exaggerates differences between layers. The slab's free faces can set its gap. The melt's height is fixed by an assumed volume for each oxide, which the added thickness mostly repeats.", "note": "This is one small glass. Its step scatters from glass to glass by 0.6 to 1.2 V, depending on the layer, so only the mean of many is a prediction. A state's shares are as the DFT code divides it among the atoms, and another division would give other shares.", "zero_of_the_shifts": "The blank only adds HfO₂ to HfO₂, which should shift nothing, yet its vacuum step lies 0.26 ± 0.05 V from that of the stack with no layer, for an unknown cause. So the zero of these shifts is unsure by about that much, and those from the blank were mostly more negative than the measured ones. This layer's mean shift is negative from the blank and positive from the stack with no layer, so the calculation doesn't show which way it moves a threshold.", "threshold_shift_of_all_cells_V": {"mean": -0.161, "standard_error": 0.087, "cells": 124, "mean_from_the_stack_with_no_layer": 0.099}, "r2SCAN": {"vacuum_step_hafnia_less_silica_eV": -1.551, "slab_gap_eV": 4.2, "highest_filled_state_shares": {"O": 0.95, "Si": 0.0, "Hf": 0.05, "Ge": 0.0, "B": 0.0}, "lowest_empty_state_shares": {"O": 0.57, "Si": 0.01, "Hf": 0.08, "Ge": 0.32, "B": 0.02}, "threshold_shift_V": -0.041, "largest_force_left_eV_per_angstrom": 0.106, "dopants": {"B": {"effective_coordination_number": 2.97, "oxygen_bond_angstrom": 1.381, "share_of_its_oxygens_on_Si": 0.17, "share_of_its_oxygens_on_Hf": 0.17}, "Ge": {"effective_coordination_number": 4.05, "oxygen_bond_angstrom": 1.772, "share_of_its_oxygens_on_Si": 0.26, "share_of_its_oxygens_on_Hf": 0.32}}, "Si_O_Si_bridges": 45, "oxygens_on_one_Si": 6, "O_O_bonds": 0}, "structure_from_the_learned_potentials": {"cell_angstrom": [10.5, 10.5, 29.0], "elements": "O O O Si O O Si O O Si Si Si O O Si Si O Si O Si O Si Si Si O O Si O Si O O O Si Si O O Si O O Si O O Si O O O O O O O O O O Si O Si Si O O Si O O O O O O O O Si O O O O O O O Hf Hf Hf Hf Hf Hf O Hf O Hf O O O O Hf O Hf O O O Hf O O Hf O O O O O O Hf Hf O O O O Hf Hf O O O O O O O O O O Hf O O O O O Hf Hf Hf Hf O Hf O Hf O O O O O Hf O O O O Ge O Ge B O O O Ge O O Ge O B O Ge O Ge O O", "tags": "10010000100000111011110111110010001010000100001011110011000110000111010121122221211111121222112222112211111121212121211121222121221122221212122111111111111111111111111", "positions_angstrom": [[1.476, 10.27, 12.509], [1.394, 6.51, 7.392], [8.62, 4.161, 5.135], [0.573, 6.114, 10.608], [8.257, 10.079, 8.674], [5.277, 7.773, 5.607], [3.845, 8.242, 6.174], [9.301, 0.424, 6.573], [5.048, 8.357, 10.115], [4.896, 7.31, 8.885], [1.675, 0.043, 8.76], [8.517, 4.153, 8.263], [9.757, 8.275, 7.306], [2.667, 0.768, 7.723], [8.351, 10.075, 10.33], [6.99, 2.166, 10.92], [5.763, 2.54, 11.914], [6.628, 7.547, 6.46], [4.544, 5.884, 9.582], [2.832, 0.124, 11.737], [4.073, 2.226, 9.892], [7.512, 8.57, 12.834], [4.367, 3.67, 6.178], [4.738, 8.189, 11.712], [9.704, 9.643, 13.448], [10.49, 4.599, 10.807], [8.907, 4.358, 11.087], [0.221, 7.045, 11.887], [2.022, 5.938, 6.01], [6.277, 7.185, 8.027], [8.073, 8.782, 11.297], [3.202, 4.806, 6.043], [3.911, 0.792, 6.713], [8.727, 9.536, 7.224], [6.55, 2.618, 9.427], [3.847, 7.892, 7.778], [10.425, 0.152, 12.358], [3.892, 2.138, 5.755], [4.679, 3.568, 7.767], [0.535, 7.675, 8.113], [0.061, 2.708, 6.304], [9.837, 0.064, 10.854], [7.195, 4.681, 5.805], [7.486, 8.92, 6.393], [1.434, 8.998, 8.356], [0.747, 5.16, 5.293], [8.274, 7.073, 18.088], [3.81, 9.864, 5.932], [10.423, 6.987, 9.423], [7.21, 0.582, 10.87], [6.059, 7.894, 12.571], [3.294, 1.61, 12.219], [7.202, 4.192, 7.343], [10.064, 4.243, 5.954], [8.443, 7.497, 13.676], [3.584, 5.665, 10.884], [5.148, 2.332, 8.695], [7.341, 6.294, 5.744], [0.371, 0.977, 8.559], [4.208, 2.685, 11.439], [2.401, 0.061, 10.188], [2.702, 7.331, 5.42], [9.688, 4.899, 7.406], [8.979, 2.593, 8.379], [5.714, 4.137, 5.327], [2.113, 5.879, 10.296], [3.756, 4.227, 11.593], [8.224, 4.844, 9.69], [9.943, 1.676, 7.428], [3.83, 6.863, 11.944], [5.21, 1.019, 7.709], [3.973, 9.552, 12.148], [9.905, 0.908, 23.865], [8.12, 9.709, 18.327], [9.866, 1.92, 19.99], [1.156, 3.302, 21.849], [2.908, 4.719, 22.33], [1.155, 2.056, 23.437], [8.161, 7.301, 23.44], [9.93, 5.662, 18.587], [6.407, 4.72, 22.33], [8.128, 3.115, 19.722], [1.131, 6.889, 18.24], [8.133, 8.325, 19.78], [2.88, 7.15, 20.002], [2.888, 0.525, 18.523], [4.655, 1.507, 18.208], [8.167, 8.55, 21.858], [4.907, 7.85, 15.589], [1.157, 5.829, 22.05], [9.908, 9.965, 22.343], [1.159, 8.551, 21.857], [1.149, 3.039, 19.748], [3.01, 10.103, 16.386], [9.911, 8.597, 23.82], [2.907, 8.599, 23.813], [8.157, 2.054, 23.435], [2.905, 3.352, 23.805], [1.549, 8.033, 15.294], [6.274, 5.623, 18.355], [9.906, 3.35, 23.81], [4.656, 0.581, 22.046], [9.876, 7.162, 20.023], [6.42, 1.914, 19.988], [6.369, 4.42, 20.168], [1.15, 1.542, 18.253], [4.649, 8.189, 19.728], [2.856, 5.65, 18.364], [4.658, 5.833, 22.042], [1.017, 4.363, 18.273], [6.404, 3.35, 23.801], [1.158, 9.561, 18.075], [2.905, 9.967, 22.339], [6.473, 0.509, 18.561], [2.912, 6.156, 23.858], [4.646, 4.342, 18.193], [8.159, 0.577, 22.051], [9.881, 4.426, 20.233], [4.925, 9.47, 18.053], [2.947, 9.694, 20.058], [2.906, 0.911, 23.861], [7.218, 8.132, 15.842], [1.154, 0.579, 22.052], [4.654, 3.307, 21.847], [6.406, 9.968, 22.339], [6.357, 9.705, 20.19], [6.408, 6.157, 23.858], [2.909, 1.923, 19.996], [8.162, 3.302, 21.849], [8.159, 5.83, 22.046], [9.835, 0.518, 18.565], [4.648, 3.046, 19.724], [4.655, 2.057, 23.431], [4.66, 7.303, 23.437], [9.907, 6.155, 23.863], [9.908, 4.716, 22.335], [6.313, 6.009, 16.349], [1.158, 7.302, 23.441], [8.147, 4.54, 18.28], [6.409, 8.599, 23.81], [2.886, 4.432, 20.129], [4.658, 8.555, 21.854], [6.404, 0.91, 23.859], [1.164, 8.227, 19.748], [9.894, 6.285, 16.378], [8.557, 5.22, 12.4], [7.046, 9.864, 13.744], [8.373, 2.863, 11.351], [4.635, 9.417, 16.277], [0.395, 5.668, 14.119], [8.772, 7.695, 16.506], [7.03, 10.482, 14.955], [5.937, 0.074, 15.837], [8.162, 1.681, 18.161], [8.117, 0.726, 15.388], [1.075, 6.343, 15.594], [10.099, 1.518, 13.238], [6.442, 7.137, 19.831], [1.148, 9.418, 16.261], [2.408, 5.571, 16.321], [6.136, 7.25, 15.912], [9.774, 9.088, 16.332], [9.662, 6.387, 13.106], [9.974, 9.723, 20.148], [9.682, 0.483, 14.65], [4.542, 6.842, 18.213], [0.582, 0.539, 15.717]]}, "structure_after_r2SCAN": {"cell_angstrom": [10.5, 10.5, 29.0], "elements": "O O O Si O O Si O O Si Si Si O O Si Si O Si O Si O Si Si Si O O Si O Si O O O Si Si O O Si O O Si O O Si O O O O O O O O O O Si O Si Si O O Si O O O O O O O O Si O O O O O O O Hf Hf Hf Hf Hf Hf O Hf O Hf O O O O Hf O Hf O O O Hf O O Hf O O O O O O Hf Hf O O O O Hf Hf O O O O O O O O O O Hf O O O O O Hf Hf Hf Hf O Hf O Hf O O O O O Hf O O O O Ge O Ge B O O O Ge O O Ge O B O Ge O Ge O O", "tags": "10010000100000111011110111110010001010000100001011110011000110000111010121122221211111121222112222112211111121212121211121222121221122221212122111111111111111111111111", "positions_angstrom": [[1.338, 10.425, 12.582], [1.394, 6.51, 7.392], [8.62, 4.161, 5.135], [0.518, 6.139, 10.645], [8.257, 10.079, 8.674], [5.277, 7.773, 5.607], [3.845, 8.242, 6.174], [9.301, 0.424, 6.573], [4.978, 8.365, 10.118], [4.896, 7.31, 8.885], [1.675, 0.043, 8.76], [8.517, 4.153, 8.263], [9.757, 8.275, 7.306], [2.667, 0.768, 7.723], [8.289, 10.092, 10.34], [6.948, 2.197, 10.927], [5.717, 2.562, 11.915], [6.628, 7.547, 6.46], [4.507, 5.888, 9.571], [2.705, 0.152, 11.778], [4.07, 2.189, 9.884], [7.334, 8.626, 12.844], [4.367, 3.67, 6.178], [4.603, 8.191, 11.704], [9.528, 9.739, 13.516], [10.417, 4.635, 10.864], [8.827, 4.412, 11.097], [0.155, 7.05, 11.94], [2.022, 5.938, 6.01], [6.277, 7.185, 8.027], [7.949, 8.817, 11.317], [3.202, 4.806, 6.043], [3.911, 0.792, 6.713], [8.727, 9.536, 7.224], [6.537, 2.656, 9.428], [3.847, 7.892, 7.778], [10.273, 0.251, 12.44], [3.892, 2.138, 5.755], [4.679, 3.568, 7.767], [0.535, 7.675, 8.113], [0.061, 2.708, 6.304], [9.742, 0.101, 10.915], [7.195, 4.681, 5.805], [7.486, 8.92, 6.393], [1.434, 8.998, 8.356], [0.747, 5.16, 5.293], [7.818, 7.301, 18.205], [3.81, 9.864, 5.932], [10.413, 7.021, 9.441], [7.148, 0.614, 10.849], [5.914, 7.901, 12.573], [3.254, 1.615, 12.228], [7.202, 4.192, 7.343], [10.064, 4.243, 5.954], [8.278, 7.579, 13.701], [3.523, 5.653, 10.852], [5.148, 2.332, 8.695], [7.341, 6.294, 5.744], [0.371, 0.977, 8.559], [4.167, 2.674, 11.428], [2.305, 0.071, 10.226], [2.702, 7.331, 5.42], [9.688, 4.899, 7.406], [8.979, 2.593, 8.379], [5.714, 4.137, 5.327], [2.043, 5.864, 10.289], [3.696, 4.211, 11.545], [8.198, 4.869, 9.67], [9.943, 1.676, 7.428], [3.73, 6.847, 11.918], [5.21, 1.019, 7.709], [3.794, 9.518, 12.16], [9.386, 1.103, 24.038], [7.64, 9.927, 18.498], [9.345, 2.115, 20.18], [0.636, 3.496, 22.022], [2.389, 4.913, 22.503], [0.636, 2.251, 23.61], [7.642, 7.495, 23.613], [9.425, 5.861, 18.76], [5.888, 4.914, 22.503], [7.612, 3.324, 19.899], [0.627, 7.097, 18.411], [7.646, 8.522, 19.93], [2.38, 7.36, 20.184], [2.353, 0.729, 18.645], [4.154, 1.668, 18.388], [7.648, 8.745, 22.031], [4.455, 7.977, 15.728], [0.638, 6.024, 22.223], [9.389, 10.16, 22.516], [0.64, 8.745, 22.03], [0.629, 3.23, 19.927], [2.581, 10.205, 16.589], [9.392, 8.792, 23.992], [2.388, 8.794, 23.986], [7.638, 2.248, 23.608], [2.386, 3.546, 23.978], [1.13, 8.14, 15.499], [5.751, 5.813, 18.529], [9.387, 3.544, 23.983], [4.137, 0.775, 22.219], [9.367, 7.354, 20.2], [5.908, 2.112, 20.185], [5.846, 4.615, 20.342], [0.619, 1.755, 18.412], [4.163, 8.402, 19.88], [2.356, 5.846, 18.569], [4.139, 6.028, 22.215], [0.506, 4.564, 18.473], [5.885, 3.545, 23.974], [0.642, 9.764, 18.225], [2.386, 10.162, 22.512], [5.985, 0.708, 18.758], [2.392, 6.351, 24.031], [4.13, 4.525, 18.386], [7.64, 0.772, 22.224], [9.362, 4.621, 20.407], [4.606, 9.621, 18.138], [2.466, 9.897, 20.171], [2.387, 1.105, 24.034], [6.807, 8.158, 15.814], [0.635, 0.773, 22.225], [4.135, 3.501, 22.02], [5.887, 10.162, 22.512], [5.848, 9.899, 20.366], [5.889, 6.351, 24.03], [2.386, 2.112, 20.145], [7.643, 3.496, 22.022], [7.64, 6.024, 22.219], [9.32, 0.731, 18.746], [4.132, 3.22, 19.904], [4.136, 2.251, 23.604], [4.141, 7.498, 23.61], [9.388, 6.35, 24.036], [9.389, 4.911, 22.508], [5.822, 6.141, 16.536], [0.639, 7.496, 23.614], [7.636, 4.759, 18.477], [5.89, 8.793, 23.983], [2.37, 4.62, 20.319], [4.139, 8.75, 22.027], [5.885, 1.105, 24.032], [0.662, 8.426, 19.914], [9.451, 6.364, 16.521], [8.414, 5.325, 12.355], [6.807, 9.916, 13.724], [8.31, 2.916, 11.372], [4.228, 9.572, 16.38], [0.089, 5.755, 14.264], [8.327, 7.775, 16.575], [6.664, 10.551, 14.928], [5.518, 0.141, 15.739], [7.648, 1.904, 18.337], [7.734, 0.827, 15.374], [0.647, 6.451, 15.771], [9.846, 1.615, 13.287], [5.959, 7.34, 19.978], [0.663, 9.536, 16.42], [1.952, 5.687, 16.549], [5.677, 7.356, 16.01], [9.315, 9.177, 16.433], [9.498, 6.475, 13.117], [9.477, 9.92, 20.318], [9.325, 0.6, 14.674], [4.032, 7.043, 18.392], [0.164, 0.644, 15.816]]}, "run_times": ["melt and quench of 2 cells with the learned potential PET-MAD, 64 runs (167 atoms): 2,628 to 5,734 s each on 4 vCPUs (AMD EPYC, Intel Xeon).", "r²SCAN relaxation, 127 runs (167 atoms): 89 to 947 s each on 16 vCPUs (AMD EPYC, Intel Xeon).", "HSE06 single point, 4 runs (167 atoms): 550 to 1,149 s each on 16 vCPUs (AMD EPYC, Intel Xeon)."]}